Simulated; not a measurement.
{"formula": "K2CeSnSe4", "space_group": "P2/m", "property": "magnetic ground state among collinear orders", "method": {"name": "r²SCAN+rVV10", "program": "dft", "known_error": "On compounds of Ce, Yb and the actinides in our tests, it told rightly whether a magnet has a net moment or is an antiferromagnet in 29 of 41, and gave moments to 30 of 43 that have no magnetic order. Its competing phases and elements may have used any of our builds. Put on one zero, their energies agreed within 0.13 meV per atom in nine of ten, but about one magnetic run in fifty ended in another state."}, "notes": ["The moments are spins alone, and a site's is that within a sphere whose radius is about 0.4 of its atom's shortest bond.", "The values with spin–orbit coupling rest on a further run, with no atom moved and the spins started along c. All the others leave it out.", "r²SCAN leaves the 4f electron of trivalent Ce at the Fermi level, which can make an insulator a metal. A partly filled 4f shell has several states in r²SCAN, and a calculation can end in one that is up to 0.1 eV per atom above the lowest.", "The ground state's two gaps alone don't show whether spin–orbit coupling has inverted the bands.", "With spin–orbit coupling a gap in r²SCAN+rVV10 is usually too narrow, unless the bands are inverted, so it needn't be nearer the real one than the gap without."], "caution": "Some of these results are doubtful; see the notes after them.", "structure": {"cell": {"a": 7.504, "b": 4.285, "c": 7.819, "beta": 107.88}, "sites": [["K", "1a", 0, 0, 0], ["K", "1e", 0.5, 0.5, 0], ["Ce", "1f", 0, 0.5, 0.5], ["Sn", "1g", 0.5, 0, 0.5], ["Se", "2m", 0.2286, 0, 0.7075], ["Se", "2n", 0.2499, 0.5, 0.2918]], "relaxed_in": "r²SCAN+rVV10", "starting_structure": "a calculated one from the Alexandria database"}, "values": {"magnetic_order": "antiferromagnetic", "kind_of_order_is_decided_in_this_method": false, "net_moment_μB_per_formula_unit": 0.0, "site_moments_μB": {"Ce": [0.19, -0.19]}, "with_spin_orbit": {"sizes_of_spin_moments_μB": {"Ce": 0.0}}, "without_it_on_the_same_k_points": {"sizes_of_spin_moments_μB": {"Ce": 0.18}}}, "ground_state": {"method": "r²SCAN+rVV10", "program": "dft", "energy_above_hull_meV_per_atom": 43}, "notes_on_the_results": {"notes": ["The magnetic order is undecided, since the lowest states are too close to rank with confidence. The values are for one of them. Spins are opposed in all of the Ce–Ce pairs at 4.29 Å. The spins form alternating (110) layers, 3.7 Å apart.", "This is the lowest state found from 12 collinear starts. With the full k-points, and relaxed only where that promised a gain, this state lies 0.5 meV per Ce below the state without moments. Relaxing this order promised next to no gain, so its structure is the one to which the parallel start relaxed.", "In r²SCAN+rVV10, a gap as narrow as this crystal's is often half the real one, or less.", "The moments vanish in a run with spin–orbit coupling, so the magnetic order that is given may exist only without it.", "Its Ce comes out tetravalent, with no moment, which is doubtful in a compound without N, O, F or Cl: in our tests Ce was trivalent in all 30 such compounds that had a gap and a measured structure, though most of their formulas ask for that. So the real crystal, if it exists, may have moments on Ce, and then a narrower gap or none, whatever the method's usual error."]}}